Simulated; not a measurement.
{"formula": "FrRbNaSb", "space_group": "P-3m1", "property": "electric field gradients and quadrupole couplings", "method": {"name": "r²SCAN+rVV10", "program": "dft", "known_error": "In our tests on 74 crystals, 83 quadrupole couplings of various elements lay typically 10% from the measured ones, and within 25% four times in five, though small ones can be far off."}, "notes": ["The gradients are for atoms at rest. Vzz is the tensor's principal value of largest size. A coupling is the size of eQVzz/h, for the isotope's tabulated quadrupole moment Q (Stone, IAEA, INDC(NDS)-0833, 2021).", "Spin–orbit coupling is left out, which can move the gradients at and beside Sb. In our tests it moved some heavy elements' by next to nothing, and Bi's in Bi₂Se₃ by over half.", "We haven't compared a gradient at Fr with measurement, so the known error doesn't cover it.", "The remaining notes are on the crystal's structure and ground state.", "Nearly all the compounds of Fr from which the hull is built are copies of like elements' compounds, so a missing competing phase is likelier than usual.", "Without spin–orbit coupling, a narrow gap in r²SCAN+rVV10 of a compound of Sb, Te, Hg or Tl can be too wide as well as too narrow.", "With spin–orbit coupling a gap in r²SCAN+rVV10 is usually too narrow, so it needn't be nearer the real one than the gap without."], "structure": {"cell": {"a": 5.72, "c": 12.375}, "sites": [["Fr", "2d", "1/3", "2/3", 0.0953], ["Rb", "2d", "1/3", "2/3", 0.4192], ["Na", "2c", 0, 0, 0.2717], ["Sb", "2d", "1/3", "2/3", 0.732]], "relaxed_in": "r²SCAN+rVV10", "starting_structure": "a guess, made by putting other elements into another crystal's structure, with its cell estimated from like compounds, by learned potentials and a fit to DFT's volumes"}, "values": {"sites": {"Fr": {"Vzz_1e21_V_per_m2": -1.26, "asymmetry": 0.0}, "Rb": {"Vzz_1e21_V_per_m2": -1.4, "asymmetry": 0.0, "isotope": "87Rb", "quadrupole_coupling_size_MHz": 4.53, "highest_NQR_line_MHz": 2.27}, "Na": {"Vzz_1e21_V_per_m2": 1.73, "asymmetry": 0.0, "isotope": "23Na", "quadrupole_coupling_size_MHz": 4.36, "highest_NQR_line_MHz": 2.18}, "Sb": {"Vzz_1e21_V_per_m2": -0.36, "asymmetry": 0.0, "Vzz_axis": "along c", "isotope": "121Sb", "quadrupole_coupling_size_MHz": 4.7, "highest_NQR_line_MHz": 1.41}}}, "ground_state": {"method": "r²SCAN+rVV10", "program": "dft", "energy_above_hull_meV_per_atom": 4, "magnetic_order": "none"}, "notes_on_the_results": {"notes": ["By Löwdin's projections, Sb's p orbital along the axis of Vzz holds 1.60 electrons, and the two across it 1.57 each on average. These counts move charge from anions to cations, so they compare only between sites with like neighbours, and to about 0.03 electron. In our tests an imbalance of under 0.2 electron followed the gradient poorly."]}, "run_times": {"this_property": ["r²SCAN+rVV10 single point with electric field gradients (8 atoms, 144 k-points): 49 s on 4 vCPUs (Intel Xeon).", "r²SCAN+rVV10 single point (8 atoms, 144 k-points): 43 s on 4 vCPUs (Intel Xeon).", "Together these used 6.1 vCPU-minutes."]}}